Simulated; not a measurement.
{"formula": "Ba4Sr3In", "space_group": "P4/mmm", "property": "electric field gradients and quadrupole couplings", "method": {"name": "r²SCAN", "program": "dft", "known_error": "In our tests on 74 crystals, none a known magnet or with a U, 83 quadrupole couplings lay typically 10% from the measured ones, but small ones can be far off, and in four salts with nearly degenerate d orbitals Fe's Mössbauer splittings were mostly 1.6 to 3 times too large."}, "notes": ["The gradients are for atoms at rest. Vzz is the tensor's principal value of largest size. A coupling is the size of eQVzz/h, for the isotope's tabulated quadrupole moment Q (Stone, IAEA, INDC(NDS)-0833, 2021). A site's number counts its element's sites in the structure's order.", "Spin–orbit coupling is left out, which can move the gradients at and beside In. In our tests it moved some heavy elements' by next to nothing, and Bi's in Bi₂Se₃ by over half.", "The gradients are those of the magnetic state, whose order, uneven filling of the orbitals or slight distortion can give a site a gradient or an asymmetry that the structure's symmetry forbids. Where it makes a site's atoms differ, the largest is given. An NQR line leaves out the hyperfine field of that order, which would split it."], "caution": "Some of these results are doubtful; see the notes after them.", "values": {"sites": {"Ba1": {"Vzz_1e21_V_per_m2": -5.87, "asymmetry": 0.0, "isotope": "137Ba", "quadrupole_coupling_size_MHz": 33.5, "highest_NQR_line_MHz": 16.8}, "Ba2": {"Vzz_1e21_V_per_m2": -2.29, "asymmetry": 0.0, "isotope": "137Ba", "quadrupole_coupling_size_MHz": 13.1, "highest_NQR_line_MHz": 6.54}, "Sr1": {"Vzz_1e21_V_per_m2": -2.24, "asymmetry": 0.0, "isotope": "87Sr", "quadrupole_coupling_size_MHz": 16.5, "highest_NQR_line_MHz": 2.75}, "Sr2": {"Vzz_1e21_V_per_m2": -1.15, "asymmetry": 0.0, "isotope": "87Sr", "quadrupole_coupling_size_MHz": 8.5, "highest_NQR_line_MHz": 1.42}, "In": {"Vzz_1e21_V_per_m2": -6.78, "asymmetry": 0.0, "Vzz_axis": "along c", "isotope": "115In", "quadrupole_coupling_size_MHz": 127, "highest_NQR_line_MHz": 21.1}}}, "structure": {"cell": {"a": 4.221, "c": 25.293}, "sites": [["Ba", "2g", 0, 0, 0.1382], ["Ba", "2g", 0, 0, 0.4173], ["Sr", "1c", 0.5, 0.5, 0], ["Sr", "2h", 0.5, 0.5, 0.2755], ["In", "1d", 0.5, 0.5, 0.5]], "relaxed_in": "r²SCAN", "starting_structure": "a calculated one from the Alexandria database"}, "ground_state": {"method": "r²SCAN", "program": "dft", "energy_above_hull_meV_per_atom": 27, "magnetic_order": "antiferromagnetic"}, "notes_on_the_results": {"notes": ["At In, a coarser mesh of k-points changes the gradient by 6%.", "By Löwdin's projections, In's p orbital along the axis of Vzz holds 0.84 electrons, and the two across it 0.65 each on average. These counts move charge from anions to cations, so they compare only between sites with like neighbours, and to about 0.03 electron. In our tests an imbalance of under 0.2 electron followed the gradient poorly.", "At Ba1, Ba2, Sr1 and Sr2, a coarser mesh of k-points may change the gradient by up to a quarter, or by 0.04 × 10²¹ V/m² where it is small.", "The remaining notes are on the crystal's structure and ground state.", "DFT often gives a metal weak moments that the real one lacks, so this one's may not be real."]}, "run_times": {"this_property": ["r²SCAN single point with electric field gradients, 2 runs (16 atoms, spin-polarised): 2.9 min (144 k-points) and 3.6 min (242 k-points) on 16 vCPUs (AMD EPYC).", "r²SCAN single point (16 atoms, 144 k-points, spin-polarised): 2.7 min on 16 vCPUs (AMD EPYC).", "Together these used 2.5 vCPU-hours."]}}